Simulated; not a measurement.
{"formula": "La2Pt4Ga3As", "space_group": "P-4m2", "property": "plasma frequency and Fermi velocity", "method": {"name": "r²SCAN", "program": "The DFT code and BoltzTraP2 26.3.1", "known_error": "In our tests on 28 metals, its plasma frequencies missed the measured ones by 13% in the median and were mostly too high, most of all in the magnets Fe and FeSn, at 1.7 and 2.6 times the measured."}, "notes": ["BoltzTraP2 interpolated the bands from 270 irreducible k-points. The sums over the Fermi surface are at 300 K, without spin–orbit coupling. The plasma frequency is Drude's, unscreened. All electrons are taken to have one mean free path λ, which isn't calculated. Correlations that make electrons heavier are left out."], "values": {"plasma_frequency_eV": 3.99, "rms_fermi_velocity_1e5_m_per_s": 4.74, "resistivity_times_mean_free_path_1e-16_ohm_m2": 15.5, "lowest_plasma_frequency_eV": 1.77, "highest_plasma_frequency_eV": 4.73, "resistivity_times_mean_free_path_along_best_axis_1e-16_ohm_m2": 11.0, "resistivity_times_mean_free_path_along_worst_axis_1e-16_ohm_m2": 78.9}, "structure": {"cell": {"a": 4.438, "c": 9.96}, "sites": [["La", "2g", 0, 0.5, 0.2529], ["Pt", "1a", 0, 0, 0], ["Pt", "1b", 0.5, 0.5, 0], ["Pt", "2g", 0, 0.5, 0.6249], ["Ga", "1c", 0.5, 0.5, 0.5], ["Ga", "2g", 0, 0.5, 0.8759], ["As", "1d", 0, 0, 0.5]], "relaxed_in": "r²SCAN", "starting_structure": "a calculated one from the Alexandria database"}, "ground_state": {"method": "r²SCAN", "program": "dft", "energy_above_hull_meV_per_atom": 55, "magnetic_order": "none"}, "notes_on_the_results": {"notes": ["The plasma frequency is 4.73 eV in the ab plane and 1.77 along c, with a root mean square of 3.99. On their own k-mesh, these sums have 0.53 states per eV and atom at the Fermi level.", "The resistivity times λ is 11.0 × 10⁻¹⁶ Ω m² in the ab plane and 78.9 along c, with a harmonic mean of 15.5."]}, "run_times": {"this_property": ["r²SCAN single point with band energies (10 atoms, 256 k-points, bands at 50 k-points): 37 s on 4 vCPUs (Intel Xeon).", "r²SCAN single point with band energies, 4 runs (10 atoms, 256 k-points): from 14 s (bands at 115 k-points) to 25 s (bands at 320 k-points) on 16 vCPUs (AMD EPYC), summing to 74 s.", "BoltzTraP2, band interpolation and Boltzmann transport, 3 runs (10 atoms, 7 bands): from 4 s (50 irreducible k-points) to 5 s (270 irreducible k-points) on 4 vCPUs (AMD EPYC), summing to 13 s.", "Together these used 23 vCPU-minutes."]}}